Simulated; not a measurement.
{"formula": "SrAgTe2", "space_group": "I4/mmm", "property": "Bader charges", "method": {"name": "r²SCAN+rVV10, with Bader's analysis of the density", "program": "our DFT code", "known_error": "In our tests on over 100 crystals, our DFT code's and VASP's mean charges of an element differed by 0.01 e in the median, and by about 0.3 e at most, in perchlorates, where our DFT code's match a calculation with all the electrons."}, "notes": ["Sites are numbered by element in the order of the structure's list, and are given only where an element's atoms differ by 0.05 e or more.", "A Bader charge is not an oxidation state: in a salt it's usually smaller, and in an alloy it also counts how the atoms share the space.", "Our own script averages the atoms' charges, and gives any maximum of the density on a bond between two like atoms of a non-metal or metalloid to those atoms.", "Electrons between the atoms, as in an electride, count as an atom's unless the density has a maximum there.", "The values leave out spin–orbit coupling."], "values": {"mean_charges_e": {"Ag": 0.07, "Sr": 1.46, "Te": -0.77}, "charges_of_unlike_sites_e": {"Te1": -0.69, "Te2": -0.85}, "mean_basin_volumes_Å3": {"Ag": 22.0, "Sr": 19.8, "Te": 36.8}}, "structure": {"cell": {"a": 4.61, "c": 21.724}, "sites": [["Ag", "4d", 0, 0.5, 0.25], ["Sr", "4e", 0, 0, 0.1108], ["Te", "4c", 0, 0.5, 0], ["Te", "4e", 0, 0, 0.3319]], "relaxed_in": "r²SCAN+rVV10", "starting_structure": "a calculated one from the Alexandria database"}, "ground_state": {"method": "r²SCAN+rVV10", "program": "our DFT code", "energy_above_hull_meV_per_atom": 63, "magnetic_order": "none"}, "notes_on_the_results": {"notes": ["The remaining notes are on the crystal's structure and ground state.", "The crystal's relaxation began in space group Fmmm with 8 atoms in the primitive cell, and ended within 0.03 Å of the higher symmetry of space group I4/mmm."]}, "run_times": {"this_property": ["Our DFT code, r²SCAN+rVV10 single point with Bader charges (8 atoms, 448 k-points): 11 s on 16 vCPUs (AMD EPYC)."]}}